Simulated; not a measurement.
{"formula": "In2AsP", "space_group": "I-42d", "property": "point defect", "of": {"defect": "P vacancy"}, "method": {"name": "HSE06 supercell at one k-point, with the atoms held where r²SCAN+rVV10 left them after a search in PBEsol, and corrected for its size", "program": "VASP 6.6.1, with our DFT code for the band gap and the permittivities, our DFT code for the step to the valence-band top, and pydefect 0.10.1 for the correction", "known_error": "Seven anion vacancies' levels were 0.5 eV from measured ones on average. Any check of this hybrid's levels against measurement, here or in the notes, used r²SCAN's step from the supercell's highest filled level to the valence-band top. None was repeated with the hybrid's own step, which is used here. That step is calculated in our DFT code, and is taken to be the same in VASP."}, "notes": ["Charges from +3 to −3 were calculated, in a supercell of 48 atoms whose images lie 11.2 Å apart. There, at one mean-value k-point, away from Γ, VASP relaxed 19 defect structures with PBEsol, and then, with r²SCAN+rVV10, the best at each charge that the defect held. A relaxation stops, often at its first step in the second functional, once it is predicted to gain under 4 meV more in the first or 8 meV in the second, and that gain is counted. One that runs out of steps may have up to 50 meV left. The size correction (after Kumagai and Oba) uses a static permittivity of 13.9."], "caution": "Some of these results are doubtful; see the notes after them.", "values": {"host_band_gap_eV": 0.91, "stable_charges": [3, 1, -1], "transition_levels": [{"charges": "+3/+1", "above_valence_band_eV": 0.09, "below_conduction_band_eV": 0.82}, {"charges": "+1/-1", "above_valence_band_eV": 0.8, "below_conduction_band_eV": 0.11}]}, "structure": {"cell": {"a": 5.984, "c": 11.958}, "sites": [["In", "8d", 0.2606, 0.25, 0.125], ["As", "4a", 0, 0, 0], ["P", "4b", 0, 0, 0.5]], "relaxed_in": "r²SCAN+rVV10", "starting_structure": "a calculated one from the Alexandria database"}, "ground_state": {"method": "r²SCAN+rVV10", "program": "our DFT code", "energy_above_hull_meV_per_atom": 2, "magnetic_order": "none"}, "notes_on_the_results": {"notes": ["VASP then ran HSE06 on five of the defect's structures and on the perfect cell, with the atoms held. Those are the states that were stable in r²SCAN or might become so, and the hybrid hasn't tested any other charge. The valence-band top is the perfect cell's highest level, moved by HSE06's own step from its k-point to the true top, and the gap of 0.9 eV is HSE06's by our DFT code. The step from the perfect cell's highest filled level to the valence-band top is 0.19 eV, by two HSE06 runs in our DFT code on r²SCAN+rVV10's structures: the perfect supercell at its one k-point, and the crystal's own cell on a k-mesh. Having only one k-point shifts that level, usually downwards through the exact exchange, and counting the step from it cancels that error.", "As the Fermi level rises through the gap, the defect's charge goes from +3 to +1, then −1. (+3/+1) lies 0.09 eV above the valence-band top and 0.82 eV below the conduction-band bottom. It takes more than one electron at once (negative U), and there the charge +2 lies 0.21 eV higher. (+1/−1) lies 0.80 eV above the valence-band top and 0.11 eV below the conduction-band bottom. It takes more than one electron at once (negative U), and there the charge 0 lies 0.11 eV higher by a hydrogen-like estimate.", "Counting from the valence-band top, the study from r²SCAN+rVV10's energies, in the same gap, has (+1/−1) at 0.69 eV.", "At a charge of +3, its 4 nearest In (at first 2.55 Å away) move about 0.55 Å outwards. At a charge of +1, its 4 nearest In (at first 2.55 Å away) move by up to 0.3 Å outwards and 0.4 Å inwards. At a charge of −1, its 4 nearest In (at first 2.55 Å away) move about 0.3 Å inwards.", "That near the valence-band top, and at so high a charge, (+3/+1) may not lie in the gap at all, given the error of the correction for the cell's size.", "The level (+1/−1) lies so near the conduction-band bottom that the charge −1 may not be stable.", "The remaining notes are on the crystal's structure and ground state.", "At its size, the gap in r²SCAN+rVV10 is typically 20 to 40% too narrow, by our tests, and can be under half the real one."]}, "run_times": {"this_property": ["Our DFT code, r²SCAN single point, 2 runs (8 atoms): 8 s (75 k-points) and 11 s (200 k-points) on 4 vCPUs (AMD EPYC).", "Our DFT code, r²SCAN single point with band energies, 3 runs (8 atoms): from 8 s (147 k-points, bands at 3 k-points) to 22 s (147 k-points, bands at 70 k-points) on 4 vCPUs (AMD EPYC), summing to 42 s.", "Our DFT code, HSE06 single point (8 atoms, 75 k-points): 27 s on 16 vCPUs (AMD EPYC).", "Our DFT code, r²SCAN DFPT Γ-point phonons, permittivity and Born charges with their ground state (8 atoms, 200 k-points, further k-points of its own for the field's response): 44 s on 16 vCPUs (AMD EPYC).", "pydefect, finite-size charge corrections, 26 runs: 1 to 3 s each on 4 vCPUs, summing to 52 s.", "Our DFT code, HSE06 single point of the perfect supercell for the step to the valence-band top (48 atoms, 1 k-point): 12 s on 16 vCPUs (Intel Xeon).", "Our DFT code, HSE06 single point with band edges for the step to the valence-band top (8 atoms, 125 k-points): 11 s on 16 vCPUs (Intel Xeon).", "Its runs, timed or not, include those on the perfect crystal, and the semilocal search for the defect's structures."]}}